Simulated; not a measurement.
{"formula": "LaNi2As2", "space_group": "P4/nmm", "property": "relaxed structure and formation energy", "method": {"name": "r²SCAN", "program": "dft", "known_error": "On compounds other than oxides and halides in our tests, it missed measured formation enthalpies by 0.06 eV per atom and volumes by 1.6% on average. Its competing phases and elements may have used any of our builds. Put on one zero, their energies agreed within 0.13 meV per atom in nine of ten, but about one magnetic run in fifty ended in another state."}, "notes": ["A learned potential took the relaxation's first steps, and DFT finished it. No distortion of lower symmetry was looked for, except any that an order of spins or orbitals brings, so the crystal may be unstable against one.", "The hull is built from a list of measured and predicted phases of these elements, in the same method. Most of those were relaxed by a learned potential and then loosely by DFT, which in a few left the potential's cell as it was.", "In our tests the cohesive energies of 22 transition metals missed by 0.4 eV per atom on average, and a compound carries its elements' errors in proportion.", "The states at the Fermi level are averaged over about 0.1 eV.", "A label such as Ni1 counts that element's sites, in the structure's order.", "The formation energy is relative to double hcp La, ferromagnetic fcc Ni and black As (not its usual form).", "A real form can lie above another if it is made at high pressure or temperature. DFT can also misrank two forms, as r²SCAN puts rutile above anatase, and hcp Co above bcc."], "values": {"formation_energy_eV_per_atom": -0.926, "energy_above_hull_meV_per_atom": 10, "cohesive_energy_eV_per_atom": 4.72, "band_gap_eV": 0.0, "states_at_fermi_level_per_eV_per_atom": 0.38, "unenhanced_sommerfeld_coefficient_mJ_per_K2_per_mol_of_atoms": 0.9, "density_g_per_cm3": 7.92, "volume_Å3_per_atom": 17.03, "magnetic_order": "none", "dimensions_of_bonding": 3, "is_polar": false, "nearest_neighbours_Å": {"Ni–As": 2.38, "La–Ni": 3.15}, "neighbours": {"La": "9 Ni (4 at 3.15, 4 at 3.28 and 1 at 3.47 Å) and 8 As (4 at 3.20 and 4 at 3.21 Å) [1 more As at 3.53 Å]", "Ni1": "4 As at 2.44 Å, 4 Ni at 3.00 Å and 4 La at 3.15 Å [NiAs₄ tetrahedron, angles 104 to 121°]", "Ni2": "5 As (4 at 2.38 and 1 at 2.43 Å) and 5 La (4 at 3.28 and 1 at 3.47 Å) [distorted NiAs₅ square pyramid]", "As1": "4 Ni at 2.38 Å and 4 La at 3.20 Å", "As2": "5 Ni (1 at 2.43 and 4 at 2.44 Å) and 4 La at 3.21 Å"}, "lowest_mixture_of_other_formulas": [{"formula": "LaNi5As3", "space_group": "Cmcm", "share_of_atoms": 0.5, "formation_energy_eV_per_atom": -0.63, "structure_is_by_analogy": true}, {"formula": "LaAs", "space_group": "Fm-3m", "share_of_atoms": 0.289, "formation_energy_eV_per_atom": -1.838, "structure_is_from": "the Materials Project"}, {"formula": "Ni11As8", "space_group": "P4_12_12", "share_of_atoms": 0.211, "formation_energy_eV_per_atom": -0.309, "structure_is_from": "the Materials Project"}], "energy_above_that_mixture_meV_per_atom": -15}, "structure": {"origin_choice": 2, "cell": {"a": 4.25, "c": 9.428}, "sites": [["La", "2c", 0.25, 0.25, 0.2468], ["Ni", "2a", 0.75, 0.25, 0], ["Ni", "2c", 0.25, 0.25, 0.6149], ["As", "2b", 0.75, 0.25, 0.5], ["As", "2c", 0.25, 0.25, 0.8721]], "relaxed_in": "r²SCAN", "before_relaxation": {"source": "a calculated one from the Materials Project", "space_group": "P4/nmm", "origin_choice": 2, "cell": {"a": 4.249, "c": 9.422}, "sites": [["La", "2c", 0.25, 0.25, 0.2473], ["Ni", "2a", 0.75, 0.25, 0], ["Ni", "2c", 0.25, 0.25, 0.6146], ["As", "2b", 0.75, 0.25, 0.5], ["As", "2c", 0.25, 0.25, 0.8721]]}}, "notes_on_the_results": {"notes": ["Through its 8 As, La shares faces with 4 La and 5 Ni, edges with 4 La and 4 Ni, and corners with 4 La and 12 Ni. Through its 4 As, Ni1 shares edges with 4 La and 4 Ni, and corners with 8 La and 8 Ni (Ni–As–Ni 120 to 121°). Through its 5 As, Ni2 shares faces with 5 La, edges with 4 Ni, and corners with 4 La and 8 Ni (Ni–As–Ni 120 to 126°).", "The crystal lies 10 meV per atom above another structure of this formula, one from our own calculations in space group Pnma. That structure has a formation energy of −0.936 eV per atom and 17.9 Å³ per atom, and is listed with 20 atoms in its primitive cell. On its own mesh of k-points, that structure's gap is zero in r²SCAN.", "The LaNi₅As₃ in the mixture lies 20 meV per atom below a measured form, which is in space group Pnma (COD 7222508).", "The relaxed crystal is itself among the listed phases, one from the Materials Project, and the Materials Project or the COD lists a sample in its space group.", "No lower state came from starting with parallel or opposed spins."]}, "run_times": {"relaxation_and_ground_state": ["r²SCAN single point, 11 runs: from 10 s (10 atoms, 64 k-points, spin-polarised) to 31 s (10 atoms, 196 k-points, spin-polarised, light settings) on 4 vCPUs (AMD EPYC), summing to 2.9 min.", "r²SCAN single point, 2 runs (20 atoms, spin-polarised, light settings): 16 s (108 k-points) and 19 s (128 k-points) on 16 vCPUs (AMD EPYC).", "r²SCAN relaxation, 2 runs (10 atoms): 11 s (256 k-points, 5 steps) and 11 s (512 k-points, 4 steps) on 16 vCPUs (AMD EPYC).", "r²SCAN single point with band energies (10 atoms, 294 k-points, bands at 144 k-points): 12 s on 16 vCPUs (AMD EPYC).", "Together these used 30 vCPU-minutes."]}}